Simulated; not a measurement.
{"series": "About 12 foreign atoms per nm² between two crystals of Al-terminated CuAl2(110)", "what_changes": "their element", "about": "These values are gathered from the members' own records, and the series may have further members that aren't given here. A pair of members is compared in the methods that have both. The methods disagree on it if two put it in opposite orders, each by more than any stated margin, and it's otherwise too close to tell if one is within that margin. Signs are counted likewise. A percentage is null where the mean size is within the margin. Agreement between methods doesn't show that they're right.", "quantities": [{"quantity": "the specific resistance at 300 K, in fΩ m²", "methods_and_checks": ["Landauer transmission at zero bias between perfect leads, by plane-wave DFT, with every method on one structure. The value is 1/G − (1/G₁ + 1/G₂)/2, where G₁ and G₂ are the ballistic conductances of the two leads alone. A join with foreign atoms is in the lowest form that was found with the conductors' faces free to rearrange, and not as a process would leave it. Leads of one conductor are aligned or twinned, so their clean join has no ordinary grain boundary and little or no resistance, whereas two conductors' has its own. Its values can differ twofold between nearly tied forms, or between repeats. This method missed its lab check. On sharp joins of 27 pairs of elemental metals, the main method differed from the resistances measured in cold, mostly sputtered multilayers by a factor of 1.8 on average, with 16 too high, and several off by over threefold. A magnet counted by a quarter of the sum of its two spins' resistances. Without the 4 pairs that mix most in those samples the mean factor was 1.6. Where two pairs' measurements differ by over 75%, it ordered them rightly 83% of the time. Through a layer of h-BN it was many orders of magnitude under the one measurement, whose transferred sheet may not have been in clean contact. We found no usable measurement for a conducting liner, a residue or a compound's join."], "members": [{"member": "C", "note": "It has 11.5 per nm². From the bottom up, the repeat's layers of atoms around the C are 7 Cu + 4 Al (over 1.1 Å) / 1 Al / 13 Al + 7 C (over 2.5 Å) / 2 Cu / 6 Cu + 3 Al / 3 Al, with 1.1, 2.3, 2.5, 0.9 and 1.2 Å between their mean heights. The plane there that the fewest bonds between the leads' atoms cross has 74% as many as in the lower crystal, counting a bond as fading from 2.63 to 2.94 Å. In r²SCAN, PBEsol and LAK: a crystal's potential in the slab strays from its bulk's by over 0.15 eV somewhere, so the slab may be too short. Other forms, in r²SCAN: 2.97 (0.01 J/m² higher) and 2.94 (0.02 J/m² higher).", "r²SCAN": 3.0, "PBEsol": 2.5, "LAK": 3.14}, {"member": "Cl", "note": "It has 11.5 per nm². From the bottom up, the repeat's layers of atoms around the Cl are 3 Al / 5 Cu + 4 Al (over 0.9 Å) / 1 Al / 3 Cl / 1 Cl / 3 Cl + 1 Al / 3 Al / 1 Cu / 6 Cu + 3 Al (over 1.0 Å), with 0.9, 1.8, 1.0, 1.8, 1.6, 1.8, 0.6 and 1.2 Å between their mean heights. One plane there is crossed by no bond of under 2.94 Å between the leads' atoms. In r²SCAN, PBEsol and LAK: a crystal's potential in the slab strays from its bulk's by over 0.15 eV somewhere, so the slab may be too short. In r²SCAN, PBEsol and LAK: under 1% of the channels pass, so this is tunnelling, for which the method gives only trends and orders of magnitude. Other forms, in r²SCAN: 2.18e+03 (0.00 J/m² higher) and 2e+03 (0.01 J/m² higher).", "r²SCAN": 2260.0, "PBEsol": 1520.0, "LAK": 2320.0}, {"member": "F", "note": "It has 11.5 per nm². From the bottom up, the repeat's layers of atoms around the F are 3 Al / 5 Cu + 1 Al / 3 Al / 2 Al / 3 F / 2 F / 3 Al + 2 F + 1 Cu / 2 Al / 6 Cu + 1 Al / 3 Al, with 0.8, 0.8, 1.2, 0.6, 0.6, 0.8, 1.3, 0.8 and 0.8 Å between their mean heights. The plane there that the fewest bonds between the leads' atoms cross has 7% as many as in the lower crystal, counting a bond as fading from 2.63 to 2.94 Å. In r²SCAN, PBEsol and LAK: a crystal's potential in the slab strays from its bulk's by over 0.15 eV somewhere, so the slab may be too short. Other forms, in r²SCAN: 10.9 (0.03 J/m² higher) and 9.04 (0.03 J/m² higher).", "r²SCAN": 10.1, "PBEsol": 8.83, "LAK": 10.9}, {"member": "N", "note": "It has 11.5 per nm². From the bottom up, the repeat's layers of atoms around the N are 3 Al / 6 Cu + 1 Al / 2 Al + 1 Cu / 8 Al + 7 N (over 2.1 Å) / 3 Al / 6 Cu + 3 Al (over 1.0 Å), with 0.9, 0.9, 2.2, 2.2 and 1.0 Å between their mean heights. The plane there that the fewest bonds between the leads' atoms cross has 1% as many as in the lower crystal, counting a bond as fading from 2.63 to 2.94 Å. In LAK: a crystal's potential in the slab strays from its bulk's by over 0.15 eV somewhere, so the slab may be too short. Other forms, in r²SCAN: 6.22 (0.00 J/m² higher) and 6.43 (0.03 J/m² higher).", "r²SCAN": 6.32, "PBEsol": 5.08, "LAK": 6.81}], "agreement": {"margin": 0.02, "all methods": {"on_each_member's_sign": {"agree": 4, "disagree": 0}, "on_each_pair's_order": {"agree": 6, "disagree": 0}}, "PBEsol against r²SCAN": {"on_each_member's_sign": {"agree": 4, "disagree": 0}, "on_each_pair's_order": {"agree": 6, "disagree": 0}, "mean_difference": -186.0, "mean_absolute_difference_as_percent_of_the_mean_size": 32.6, "mean_absolute_difference_in_changes_between_members_as_percent_of_their_mean_size": 32.7}, "LAK against r²SCAN": {"on_each_member's_sign": {"agree": 4, "disagree": 0}, "on_each_pair's_order": {"agree": 6, "disagree": 0}, "mean_difference": 15.4, "mean_absolute_difference_as_percent_of_the_mean_size": 2.7, "mean_absolute_difference_in_changes_between_members_as_percent_of_their_mean_size": 2.7}}}, {"quantity": "the least work of separation that was found, with the foreign atoms free to take either face, in J/m²", "methods_and_checks": ["Plane-wave DFT, at 0 K, with the other methods as single points. A join with foreign atoms is in the lowest form that was found with the conductors' faces free to rearrange, and not as a process would leave it. Leads of one conductor are aligned or twinned, so their clean join has no ordinary grain boundary and little or no resistance, whereas two conductors' has its own. Its values can differ twofold between nearly tied forms, or between repeats. The work of separation is the least that was found for a cut at the join, with the foreign atoms free to take any place on either face, so a fast crack may need more. The leads' atoms only relax after each such move, though that can rebuild a face. None comes from or goes to the bulk on parting, so the faces keep any vacancies of the join. Works of adhesion missed our lab check, on 12 similar pairs, nearly all with Cu. Clean cells at 0 K differed from the measurements, most of which were made hot, by 99% of their size on average (10 too high)."], "members": [{"member": "C", "note": "It has 11.5 per nm². From the bottom up, the repeat's layers of atoms around the C are 7 Cu + 4 Al (over 1.1 Å) / 1 Al / 13 Al + 7 C (over 2.5 Å) / 2 Cu / 6 Cu + 3 Al / 3 Al, with 1.1, 2.3, 2.5, 0.9 and 1.2 Å between their mean heights. The plane there that the fewest bonds between the leads' atoms cross has 74% as many as in the lower crystal, counting a bond as fading from 2.63 to 2.94 Å. On parting, 13 Al of the leads moved by over 1 Å (up to 2.8), and the work includes whatever that rebuilding gains.", "r²SCAN": 2.28, "PBEsol": 2.56, "RPBE": 1.71}, {"member": "Cl", "note": "It has 11.5 per nm². From the bottom up, the repeat's layers of atoms around the Cl are 3 Al / 5 Cu + 4 Al (over 0.9 Å) / 1 Al / 3 Cl / 1 Cl / 3 Cl + 1 Al / 3 Al / 1 Cu / 6 Cu + 3 Al (over 1.0 Å), with 0.9, 1.8, 1.0, 1.8, 1.6, 1.8, 0.6 and 1.2 Å between their mean heights. One plane there is crossed by no bond of under 2.94 Å between the leads' atoms. A small or negative work, as in r²SCAN, PBEsol and RPBE, is unsure, since these methods have no long-range dispersion and only r²SCAN relaxed the gap. A negative one can mean that the rearranged halves lie lower, or that the faces repel at that gap in that method.", "r²SCAN": 0.03, "PBEsol": 0.02, "RPBE": -0.01}, {"member": "F", "note": "It has 11.5 per nm². From the bottom up, the repeat's layers of atoms around the F are 3 Al / 5 Cu + 1 Al / 3 Al / 2 Al / 3 F / 2 F / 3 Al + 2 F + 1 Cu / 2 Al / 6 Cu + 1 Al / 3 Al, with 0.8, 0.8, 1.2, 0.6, 0.6, 0.8, 1.3, 0.8 and 0.8 Å between their mean heights. The plane there that the fewest bonds between the leads' atoms cross has 7% as many as in the lower crystal, counting a bond as fading from 2.63 to 2.94 Å. On parting, 2 Al + 1 Cu of the leads moved by over 1 Å (up to 2.7), and the work includes whatever that rebuilding gains.", "r²SCAN": 0.72, "PBEsol": 0.67, "RPBE": 0.3}, {"member": "N", "note": "It has 11.5 per nm². From the bottom up, the repeat's layers of atoms around the N are 3 Al / 6 Cu + 1 Al / 2 Al + 1 Cu / 8 Al + 7 N (over 2.1 Å) / 3 Al / 6 Cu + 3 Al (over 1.0 Å), with 0.9, 0.9, 2.2, 2.2 and 1.0 Å between their mean heights. The plane there that the fewest bonds between the leads' atoms cross has 1% as many as in the lower crystal, counting a bond as fading from 2.63 to 2.94 Å. On parting, 8 Al of the leads moved by over 1 Å (up to 3.2), and the work includes whatever that rebuilding gains.", "r²SCAN": 1.32, "PBEsol": 1.5, "RPBE": 0.86}], "agreement": {"margin": 0.05, "all methods": {"on_each_member's_sign": {"agree": 3, "disagree": 0, "too_close_to_tell": 1}, "on_each_pair's_order": {"agree": 6, "disagree": 0}}, "PBEsol against r²SCAN": {"on_each_member's_sign": {"agree": 3, "disagree": 0, "too_close_to_tell": 1}, "on_each_pair's_order": {"agree": 6, "disagree": 0}, "mean_difference": 0.1, "mean_absolute_difference_as_percent_of_the_mean_size": 12.0, "mean_absolute_difference_in_changes_between_members_as_percent_of_their_mean_size": 16.1}, "RPBE against r²SCAN": {"on_each_member's_sign": {"agree": 3, "disagree": 0, "too_close_to_tell": 1}, "on_each_pair's_order": {"agree": 6, "disagree": 0}, "mean_difference": -0.372, "mean_absolute_difference_as_percent_of_the_mean_size": 34.3, "mean_absolute_difference_in_changes_between_members_as_percent_of_their_mean_size": 22.2}}}]}